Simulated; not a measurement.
{"formula": "ZrRhIrZn", "space_group": "F-43m", "property": "optical response and colour of a metal", "method": {"name": "r²SCAN", "program": "dft", "known_error": "In our tests on 21 metals, its reflectance near 633 nm missed the measured one by 4 percentage points in the median, but by 19 to 28 in copper, TiN and AuAl₂, and in an earlier test by 38 in VN."}, "notes": ["The spectrum is that of independent particles, without local fields or spin–orbit coupling. The free electrons' damping isn't calculated, but taken as 0.1 eV. The transitions between bands are smeared by 0.1 eV, and their lifetimes, which would smooth peaks and dips, are left out.", "A reflectance is a flat surface's at normal incidence, and the colour is that of its mirror reflection in daylight. They and ε are means over polarisations. The film is free-standing and has that mean ε, and the sunlight is AM1.5G. The sphere is far smaller than the wavelength, and a value for a range is a mean over photon energy. The dip is the lowest clear local minimum from 390 to 750 nm, and its place is only rough.", "The lowest plasmon is taken as the first energy at which ε₁ rises through zero with an ε₂ under 2, or under 5 if that zero is sharp. The strongest peak of energy loss can lie far higher. Over 8 eV ε₁ often grazes zero, so the plasmon can be many eV wide, and another zero could have counted. Its energy hasn't been tested against measurement."], "values": {"unscreened_plasma_energy_of_free_electrons_eV": 2.69, "lowest_plasmon_eV": 14.57, "interband_onset_eV": null, "reflectance_percent": {"450 nm": 38, "550 nm": 50, "633 nm": 52, "650 nm": 56}, "permittivity_at_633_nm": {"ε1": -2.3, "ε2": 15}, "dip_in_reflectance": {"wavelength_nm": 440, "reflectance_percent": 36}, "interband_ε2": {"0.5 eV": 74, "0.75 eV": 61, "1 eV": 47, "1.25 eV": 38, "1.5 eV": 34, "2 eV": 14, "3 eV": 16, "5 eV": 15}, "plasmonic_quality_−ε1/ε2_at_633_nm": 0.15, "colour_CIELAB": {"L*": 75, "a*": -4, "b*": 9, "C*": 10}, "sunlight_absorbed_by_an_opaque_piece_percent": 43, "daylight_through_a_10_nm_film_percent": 27, "absorption_of_a_small_sphere_in_water_um2_per_um3": {"400 to 700 nm": 14, "700 to 1350 nm": 4.1}, "mean_interband_ε2_from_800_to_2500_nm": 49}, "structure": {"cell": {"a": 6.283}, "sites": [["Zr", "4a", 0, 0, 0], ["Rh", "4c", 0.25, 0.25, 0.25], ["Ir", "4d", 0.75, 0.75, 0.75], ["Zn", "4b", 0.5, 0.5, 0.5]], "relaxed_in": "r²SCAN", "starting_structure": "a calculated one from the Open Quantum Materials Database"}, "ground_state": {"method": "r²SCAN", "program": "dft", "energy_above_hull_meV_per_atom": 0, "magnetic_order": "none"}, "notes_on_the_results": {"notes": ["The mean ε₁ first rises through zero at 0.28 eV, but with an ε₂ of 108 that is too damped to count as a plasmon. The lowest zero that is sharp, or has little loss, is the plasmon at 14.57 eV.", "Up to 8 eV, the mean ε₂ of the transitions between bands has a local peak of 21 at 3.8 eV. It is already over 1 at 0.3 eV, the lowest energy that is looked at, so no onset is given. A clear window, in which it stays under 1 just above the plasmon, is looked for only where the plasmon lies under 5 eV.", "Between 0.5 and 5 eV, a small sphere of it in water absorbs with its most prominent peak at 2.68 eV, where its cross-section for each volume is 20 μm² per μm³ and ε is 2.4 + 12i. By 5 eV that cross-section has risen further, to 35. The sphere's plasmon needs ε₁ near −3.5 and a small ε₂."]}, "run_times": {"this_property": ["r²SCAN single point with independent-particle optics (4 atoms, 1,024 k-points, 65 bands, k·p interpolation between the k-points): 25 s on 4 vCPUs (AMD EPYC)."]}}